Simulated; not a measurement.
{"formula": "Sr2SeO5", "space_group": "I4mm", "property": "piezoelectric response", "method": {"name": "r²SCAN, from the Berry phases and stresses of strained cells, the Born charges and the vibrations at Γ, at 0 K", "program": "dft", "known_error": "In our tests of r²SCAN on three crystals like wurtzite, d₃₃ was 2 to 20% from the measured one, and a soft crystal's coefficients, or those whose electrons' and atoms' parts largely cancel, can be much further off."}, "notes": ["The coefficients are the independent ones of one domain, in Voigt's notation, with x along a and y in the plane of a and b. e is for a held strain, and d for a free crystal. Both change sign in the inverted crystal.", "The remaining notes are on the crystal's structure and ground state.", "The gap in r²SCAN is typically 20 to 30% too narrow, by our tests."], "values": {"largest_longitudinal_e_C_per_m2": null, "largest_longitudinal_d_pC_per_N": null, "largest_shear_d_pC_per_N": null, "size_of_hydrostatic_d_pC_per_N": null, "largest_longitudinal_g_mV_m_per_N": null, "largest_thickness_coupling_k2_percent": null, "largest_shear_thickness_coupling_k2_percent": null, "largest_clamped_film_e31f_C_per_m2": null, "largest_harvesting_figure_GPa": null, "e_C_per_m2": null, "d_pC_per_N": null}, "structure": {"cell": {"a": 5.742, "c": 7.209}, "sites": [["Sr", "4b", 0, 0.5, 0], ["Se", "2a", 0, 0, 0.2314], ["O", "2a", 0, 0, 0.0017], ["O", "8c", 0.2128, 0.2128, 0.2826]], "relaxed_in": "r²SCAN", "starting_structure": "a calculated one from the Alexandria database"}, "ground_state": {"method": "r²SCAN", "program": "dft", "energy_above_hull_meV_per_atom": 89, "magnetic_order": "none"}, "notes_on_the_results": {"notes": ["No reliable coefficients were found. With the atoms free, the lowest eigenvalue of the elastic constants, which counts a shear's constant twice, is −591.0 GPa, and still −321.6 GPa with the vibrations and strains stiffened by their likely error, so in this method the structure is mechanically unstable. The lowest eigenvalue belongs to the strain ε₆, with x along a and y in the plane of a and b. What the strained cells gave in r²SCAN follows. Those numbers are for a cell that is held in this shape, and don't count as results. Elastic constants, with the atoms free and no field: C₁₁ = 124, C₁₂ = 40.3, C₁₃ = 34.7, C₃₃ = 98.1, C₄₄ = 28.9 and C₆₆ = −296 GPa. Piezoelectric stress coefficients, with x along a and y in the plane of a and b: e₁₅ = 0.01, e₃₁ = −0.58 and e₃₃ = −1.08 C/m²."]}, "run_times": {"this_property": ["r²SCAN DFPT Γ-point phonons, permittivity and Born charges with their ground state (8 atoms, 5×5×5 k-mesh, further k-points of its own for the field's response): 21 s on 16 vCPUs (Intel Xeon).", "r²SCAN single point with Berry-phase polarisation, 5 runs (8 atoms, 5×5×5 k-mesh): 9 to 13 s each on 4 vCPUs (Intel Xeon), summing to 57 s.", "Together these used 9.4 vCPU-minutes."]}}